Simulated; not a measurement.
{"formula": "La2Mg4FeCu", "space_group": "Amm2", "property": "electric field gradients and quadrupole couplings", "method": {"name": "r²SCAN", "program": "dft", "known_error": "In our tests on 74 crystals, none a known magnet or with a U, 83 quadrupole couplings lay typically 10% from the measured ones, but small ones can be far off, and in four salts with nearly degenerate d orbitals Fe's Mössbauer splittings were mostly 1.6 to 3 times too large."}, "notes": ["The gradients are for atoms at rest. Vzz is the tensor's principal value of largest size. A coupling is the size of eQVzz/h, for the isotope's tabulated quadrupole moment Q (Stone, IAEA, INDC(NDS)-0833, 2021). A site's number counts its element's sites in the structure's order.", "The gradients are those of the magnetic state, whose order, uneven filling of the orbitals or slight distortion can give a site a gradient or an asymmetry that the structure's symmetry forbids. Where it makes a site's atoms differ, the largest is given. An NQR line leaves out the hyperfine field of that order, which would split it.", "The remaining notes are on the crystal's structure and ground state.", "r²SCAN puts the magnetic metals Cr, Fe and Co too low in energy beside many of their compounds, so one that has been made can seem unstable, most of all where that element is among its competing phases.", "r²SCAN can give a metal moments that are too large, or that the real one lacks, and can choose the wrong order."], "caution": "Some of these results are doubtful; see the notes after them.", "values": {"sites": {"La1": {"Vzz_1e21_V_per_m2": 7.88, "asymmetry": 0.83, "isotope": "139La", "quadrupole_coupling_size_MHz": 39.3, "highest_NQR_line_MHz": 7.79}, "La2": {"Vzz_1e21_V_per_m2": -6.87, "asymmetry": 0.15, "isotope": "139La", "quadrupole_coupling_size_MHz": 34.2, "highest_NQR_line_MHz": 7.32}, "Mg1": {"Vzz_1e21_V_per_m2": 0.81, "asymmetry": 0.4, "isotope": "25Mg", "quadrupole_coupling_size_MHz": 3.92, "highest_NQR_line_MHz": 1.14}, "Mg2": {"Vzz_1e21_V_per_m2": -0.77, "asymmetry": 0.0, "isotope": "25Mg", "quadrupole_coupling_size_MHz": 3.69, "highest_NQR_line_MHz": 1.11}, "Fe": {"Vzz_1e21_V_per_m2": 7.52, "asymmetry": 0.14}, "Cu": {"Vzz_1e21_V_per_m2": 5.62, "asymmetry": 0.18, "Vzz_axis": "along c (towards a neighbouring La)", "isotope": "63Cu", "quadrupole_coupling_size_MHz": 29.9, "highest_NQR_line_MHz": 15.0}}}, "structure": {"cell": {"a": 8.32, "b": 4.419, "c": 10.233}, "sites": [["La", "2a", 0, 0, 0], ["La", "2b", 0.5, 0, 0.1082], ["Mg", "4c", 0.1965, 0, 0.7079], ["Mg", "4c", 0.3043, 0, 0.3983], ["Fe", "2a", 0, 0, 0.2709], ["Cu", "2b", 0.5, 0, 0.8199]], "relaxed_in": "r²SCAN", "starting_structure": "a calculated one from the Open Quantum Materials Database"}, "ground_state": {"method": "r²SCAN", "program": "dft", "energy_above_hull_meV_per_atom": 108, "magnetic_order": "ferromagnetic"}, "notes_on_the_results": {"notes": ["By Löwdin's projections, Cu's d orbitals hold 9.78 electrons, and dxy + dx²−y² − (dxz + dyz)/2 − dz² is +0.03, with z along the axis of Vzz. These counts move charge from anions to cations, so they compare only between sites with like neighbours, and to about 0.03 electron. A positive imbalance makes Vzz more positive, but uneven p orbitals, which aren't counted, often outweigh it.", "At La1, La2, Mg1, Mg2 and Fe, a coarser mesh of k-points may change the gradient by up to a quarter, or by 0.04 × 10²¹ V/m² where it is small.", "Where the asymmetry is near 1, Vzz's sign and axis say little."]}, "run_times": {"this_property": ["r²SCAN single point with electric field gradients, 2 runs (8 atoms, spin-polarised): 88 s (1,024 k-points) and 3.2 min (2,240 k-points) on 16 vCPUs (AMD EPYC).", "r²SCAN single point (8 atoms, 576 k-points, spin-polarised): 65 s on 16 vCPUs (AMD EPYC).", "Together these used 93 vCPU-minutes."]}}